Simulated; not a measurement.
{"formula": "YNbPt2Sn2", "space_group": "Pmn2_1", "property": "Pockels effect", "method": {"name": "r²SCAN perturbation theory for χ⁽²⁾, the Raman tensors, the Born charges and the vibrations at Γ, in a clamped cell at 0 K and at low optical frequency", "program": "The DFT code, with our own scripts for combining those by Veithen, Gonze and Ghosez's formula", "known_error": "In our tests on three crystals whose gaps in r²SCAN are under 1.5 eV, CdSe's r was 0.9 times the measured one, GaAs's 1.4 times, and CuCl's had the wrong sign."}, "notes": ["r is in Voigt's notation, with x, y and z along a, b and c. Symmetry gives the entries that aren't listed, and all change sign in the inverted crystal.", "Each largest value is over all polarisations of the light and directions of the field. The field's sense, which isn't given, is the one that makes r positive, and its parts' signs follow that.", "A field E changes the refractive index n by −n³rE/2.", "The values leave out spin–orbit coupling.", "The remaining notes are on the crystal's structure and ground state.", "In an intermetallic compound, boride, carbide or silicide of a transition metal, the gap in r²SCAN can be too wide as well as too narrow."], "values": {"largest_r_pm_per_V": 0.48, "largest_n3r_pm_per_V": 37.4, "largest_n3r_over_the_permittivity_along_the_field_pm_per_V": 1.68, "of_the_largest_r": {"light_polarised": "at θ = 44° from z and φ = 0° from x", "field": "at θ = 57° from z and φ = 0° from x", "electrons_part_pm_per_V": -0.18, "ions_part_pm_per_V": 0.66, "clamped_permittivity_along_the_field": 22.3, "vibrations_that_give_most": [{"frequency_cm-1": 176, "part_pm_per_V": 0.39, "kinetic_energy": "58% on Nb, 24% on Pt and 17% on Sn"}, {"frequency_cm-1": 185, "part_pm_per_V": 0.18, "kinetic_energy": "68% on Nb, 18% on Pt and 12% on Y"}, {"frequency_cm-1": 192, "part_pm_per_V": 0.14, "kinetic_energy": "73% on Y, 16% on Pt and 11% on Sn"}]}, "r_pm_per_V": {"r51": 0.4, "r33": 0.28, "r13": 0.25, "r23": 0.04, "r42": 0.0}, "electrons_parts_pm_per_V": {"r51": -0.27, "r33": 0.4, "r13": -0.27, "r23": 0.49, "r42": 0.48}, "ions_parts_pm_per_V": {"r51": 0.67, "r33": -0.12, "r13": 0.52, "r23": -0.45, "r42": -0.48}, "refractive_indices_for_light_polarised": {"along a": 4.258, "along b": 4.204, "along c": 4.261}}, "structure": {"cell": {"a": 4.521, "b": 9.077, "c": 6.426}, "sites": [["Y", "2a", 0, 0.1232, 0], ["Nb", "2a", 0, 0.6225, 0.0083], ["Pt", "2a", 0, 0.3892, 0.2689], ["Pt", "2a", 0, 0.8545, 0.2358], ["Sn", "2a", 0, 0.1292, 0.4931], ["Sn", "2a", 0, 0.6243, 0.5191]], "relaxed_in": "r²SCAN", "starting_structure": "a calculated one from the Open Quantum Materials Database"}, "ground_state": {"method": "r²SCAN", "program": "dft", "energy_above_hull_meV_per_atom": 0, "magnetic_order": "none"}, "notes_on_the_results": {"notes": ["The electrons' response keeps r²SCAN's own gap, which is about 0.8 eV on its k-mesh, though a mesh can miss the band edges. The cell is clamped, as above its acoustic resonances, so the part that a piezoelectric strain adds is left out.", "The product n³r is largest for about the same light and field as r.", "The ratio of n³r to the clamped permittivity along the field is largest for about the same light and field as r."]}, "run_times": {"this_property": ["r²SCAN DFPT Raman tensors and χ⁽²⁾ with their ground state (12 atoms, 60 k-points, 192-point k-mesh for the density and further k-points of its own for the field's response): 16 min on 16 vCPUs (Intel Xeon).", "r²SCAN DFPT Γ-point phonons, permittivity and Born charges with their ground state (12 atoms, 96 k-points, further k-points of its own for the field's response): 3.5 min on 16 vCPUs (Intel Xeon).", "Together these used 5.1 vCPU-hours."]}}